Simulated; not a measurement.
{"formula": "La2Al2Si", "space_group": "Cmcm", "property": "electric field gradients and quadrupole couplings", "method": {"name": "r²SCAN", "program": "dft", "known_error": "In our tests on 74 crystals, none a known magnet or with a U, 83 quadrupole couplings lay typically 10% from the measured ones, but small ones can be far off, and in four salts with nearly degenerate d orbitals Fe's Mössbauer splittings were mostly 1.6 to 3 times too large."}, "notes": ["The gradients are for atoms at rest. Vzz is the tensor's principal value of largest size. A coupling is the size of eQVzz/h, for the isotope's tabulated quadrupole moment Q (Stone, IAEA, INDC(NDS)-0833, 2021). A site's number counts its element's sites in the structure's order.", "The gradients are those of the magnetic state, whose order, uneven filling of the orbitals or slight distortion can give a site a gradient or an asymmetry that the structure's symmetry forbids. Where it makes a site's atoms differ, the largest is given. An NQR line leaves out the hyperfine field of that order, which would split it.", "The remaining notes are on the crystal's structure and ground state.", "r²SCAN can give a metal moments that are too large, or that the real one lacks, and can choose the wrong order."], "caution": "Some of these results are doubtful; see the notes after them.", "structure": {"cell": {"a": 4.138, "b": 27.021, "c": 4.576}, "sites": [["La", "4c", 0, 0.0754, 0.25], ["La", "4c", 0, 0.7055, 0.25], ["Al", "4c", 0, 0.3805, 0.25], ["Al", "4c", 0, 0.4764, 0.25], ["Si", "4c", 0, 0.8276, 0.25]], "relaxed_in": "r²SCAN", "starting_structure": "a calculated one, made by putting other elements into a structure from the Materials Project or the Crystallography Open Database and relaxing it with the learned potential PET-OMat"}, "values": {"sites": {"La1": {"Vzz_1e21_V_per_m2": -4.46, "asymmetry": 0.23, "isotope": "139La", "quadrupole_coupling_size_MHz": 22.2, "highest_NQR_line_MHz": 4.74}, "La2": {"Vzz_1e21_V_per_m2": 1.71, "asymmetry": 0.86, "isotope": "139La", "quadrupole_coupling_size_MHz": 8.52, "highest_NQR_line_MHz": 1.68}, "Al1": {"Vzz_1e21_V_per_m2": 0.78, "asymmetry": 0.45, "Vzz_axis": "along a", "isotope": "27Al", "quadrupole_coupling_size_MHz": 2.75, "highest_NQR_line_MHz": 0.796}, "Al2": {"Vzz_1e21_V_per_m2": 1.87, "asymmetry": 0.13, "Vzz_axis": "along a", "isotope": "27Al", "quadrupole_coupling_size_MHz": 6.64, "highest_NQR_line_MHz": 1.98}, "Si": {"Vzz_1e21_V_per_m2": -0.89, "asymmetry": 0.25}}}, "ground_state": {"method": "r²SCAN", "program": "dft", "energy_above_hull_meV_per_atom": 3, "magnetic_order": "ferromagnetic", "kind_of_order_is_decided_in_this_method": false}, "notes_on_the_results": {"notes": ["By Löwdin's projections, Al1's p orbital along the axis of Vzz holds 0.68 electrons, and the two across it 0.80 each on average; Al2's p orbital along the axis of Vzz holds 0.75 electrons, and the two across it 0.77 each on average. These counts move charge from anions to cations, so they compare only between sites with like neighbours, and to about 0.03 electron. In our tests an imbalance of under 0.2 electron followed the gradient poorly.", "At La1, La2 and Si, a coarser mesh of k-points may change the gradient by up to a quarter, or by 0.04 × 10²¹ V/m² where it is small.", "Where the asymmetry is near 1, Vzz's sign and axis say little.", "The remaining notes are on the crystal's structure and ground state.", "The magnetic order is undecided, since the lowest states are too close to rank with confidence."]}, "run_times": {"this_property": ["r²SCAN single point with electric field gradients, 2 runs (10 atoms, spin-polarised): 61 s (720 k-points) and 89 s (1,600 k-points) on 16 vCPUs (AMD EPYC).", "r²SCAN single point (10 atoms, 432 k-points, spin-polarised): 35 s on 16 vCPUs (AMD EPYC).", "Together these used 49 vCPU-minutes."]}}